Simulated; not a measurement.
{"material": "amorphous Nb₀.₇Tm₀.₃O₂.₂ on Si", "family": "amorphous insulators on silicon, germanium and other cubic channels", "design": {"channel": "Si", "host": "Nb", "guest": "Tm", "share": 0.3, "nitrogen": 0}, "what": "one cell of amorphous Nb₀.₇Tm₀.₃O₂.₂", "formula": "Nb21Tm9O66", "method": "Quenched from the melt with the learned potential PET-MAD, which also gave the vibrations, and relaxed with its cell in r²SCAN (our DFT code). The gap with vibrations is from one snapshot, so its difference from the gap at rest is noisy. A gap is at Γ. It passes over one filled level for every 20 anions, and up to as many empty ones that are spread over fewer than ten atoms. The number of empty levels that are passed over is 2 in r²SCAN, 2 in HSE06, and in dielectric-dependent PBE0 2 at rest and 0 in the snapshot. So those four gaps may not all end on the same level. With no empty level passed over in each, and the same filled ones, the gaps would be 3.70, 4.75, 5.61 and 5.40 eV. Our DFT code is version 0.2.0, and VASP is version 6.6.1, in our patched build r10. PET-MAD gives forces in two ways, as the gradient of its energy and by a quicker direct prediction, which needn't agree with it. This cell was quenched with the gradient, and the glasses in the method's own check against measurements with the direct forces. The optical permittivity is from r²SCAN in VASP.", "check_against_measurements": {"summary": "This method failed its check, against internal photoemission from one group on 12 channels and photoemission from seven groups on silicon. Between channels, a change in the insulator's conduction edge over the channel's valence edge was 0.68 eV off (root mean square), where 0.5 was allowed and predicting no change gives 0.70. A change of insulator was 0.69 eV off for electrons, against 0.64, and 0.87 for holes, against 0.92. Without silica, both were about twice as far off as predicting no change. Against internal photoemission, the conduction edges of insulators other than silica lay 0.5 eV too low on silicon, on average, and 0.5 eV too high on germanium. Barriers for holes were 0.7 eV too high on average, and Al₂O₃'s and HfO₂'s on silicon 0.9 to 2.3 eV too high. Nine of the alloy channels weren't compared, SiGe among them. The channel's gap, which the barrier for electrons subtracts, is unchecked, as are the density, the permittivity and the bonds.", "properties": {}}, "known_limit": "Where our DFT code holds a lanthanide's 4f shell in the core, it uses pslibrary's PAW files with an added f projector. That projector was set by agreement with VASP, so a repeat in VASP isn't wholly independent.", "caveats": ["The learned potential treated Tm as Lu. DFT has Tm with its 4f shell in the core, so the edges leave out any 4f levels.", "By our own rule, a cell is partly crystallised if its cations' strongest Bragg peak is over half a perfect crystal's. Glassy ones have 0.15 to 0.4 of it, and some lie between.", "The hybrid's gaps of these glasses can miss those of real films by about 2 eV either way. Silica's is 9.9 eV against a measured 8.9 (Afanas'ev and Stesmans, 2000)."], "quench_ps": 14.1, "partly_crystallised": false, "density_g_cm3": 5.053, "optical_permittivity_zz": 3.84, "gap_ev": {"r2scan": 3.902, "hse06": 4.96, "dielectric_dependent_pbe0": 5.825, "dielectric_dependent_pbe0_with_vibrations": 5.404}, "cations": {"Nb": {"anions_around": 5.095, "median_bond_angstrom": 1.923}, "Tm": {"anions_around": 6.333, "median_bond_angstrom": 2.216}}, "largest_force_left_ev_angstrom": 0.052, "structure_from_learned_potential": {"lattice_angstrom": [[11.417, 0.0, 0.0], [0.0, 11.417, 0.0], [0.0, 0.0, 11.417]], "sites_fractional": [["Tm", 0.5123, 0.9644, 0.1396], ["Nb", 0.8071, 0.8499, 0.6925], ["O", 0.7242, 0.4611, 0.7358], ["Nb", 0.2412, 0.9262, 0.2991], ["O", 0.8802, 0.8187, 0.5358], ["O", 0.7502, 0.2514, 0.8561], ["O", 0.2979, 0.161, 0.5002], ["Nb", 0.3778, 0.7976, 0.855], ["O", 0.096, 0.1298, 0.7775], ["O", 0.9583, 0.7963, 0.2911], ["O", 0.609, 0.2459, 0.6404], ["O", 0.2594, 0.9234, 0.8568], ["Nb", 0.7481, 0.3012, 0.6997], ["O", 0.0842, 0.6541, 0.9257], ["O", 0.6526, 0.9302, 0.6706], ["O", 0.9673, 0.8056, 0.7576], ["O", 0.0773, 0.5265, 0.6949], ["O", 0.3174, 0.55, 0.3287], ["O", 0.2801, 0.5946, 0.5633], ["O", 0.542, 0.0663, 0.47], ["Nb", 0.4394, 0.2232, 0.5875], ["O", 0.6854, 0.8852, 0.1096], ["Tm", 0.3098, 0.6509, 0.1527], ["O", 0.0904, 0.6791, 0.487], ["Nb", 0.1962, 0.219, 0.3884], ["O", 0.2942, 0.2891, 0.2858], ["Tm", 0.9113, 0.2757, 0.4453], ["O", 0.271, 0.8613, 0.4408], ["O", 0.2799, 0.6944, 0.7697], ["O", 0.3692, 0.001, 0.2455], ["Nb", 0.1942, 0.535, 0.4364], ["Tm", 0.3199, 0.5072, 0.7353], ["Tm", 0.0235, 0.1346, 0.1596], ["Nb", 0.0477, 0.4991, 0.8429], ["O", 0.7585, 0.3861, 0.5114], ["O", 0.05, 0.1576, 0.5004], ["O", 0.8857, 0.0122, 0.2047], ["Nb", 0.7342, 0.4617, 0.3743], ["O", 0.2144, 0.8026, 0.2002], ["O", 0.501, 0.5478, 0.681], ["O", 0.862, 0.4052, 0.3001], ["Nb", 0.1911, 0.0642, 0.8996], ["Nb", 0.5108, 0.9494, 0.5969], ["Tm", 0.6273, 0.7855, 0.9602], ["O", 0.3009, 0.1686, 0.9436], ["O", 0.3867, 0.8644, 0.6606], ["O", 0.2055, 0.4922, 0.1208], ["Nb", 0.8373, 0.3365, 0.9801], ["O", 0.456, 0.3407, 0.1048], ["O", 0.0445, 0.2794, 0.2979], ["O", 0.7275, 0.801, 0.3162], ["O", 0.5303, 0.75, 0.8014], ["O", 0.0985, 0.0312, 0.0245], ["Tm", 0.2217, 0.7817, 0.6054], ["Tm", 0.4475, 0.4101, 0.2846], ["O", 0.8786, 0.217, 0.0698], ["O", 0.4865, 0.7859, 0.2278], ["O", 0.7747, 0.8222, 0.8564], ["O", 0.7718, 0.1666, 0.395], ["O", 0.4442, 0.0829, 0.6771], ["O", 0.5899, 0.5722, 0.3631], ["Nb", 0.5817, 0.7384, 0.3487], ["O", 0.0713, 0.5314, 0.311], ["Nb", 0.5383, 0.4638, 0.0218], ["Nb", 0.0216, 0.072, 0.6401], ["O", 0.7217, 0.7022, 0.6576], ["O", 0.9016, 0.7931, 0.0569], ["O", 0.5937, 0.1105, 0.2231], ["O", 0.8744, 0.0057, 0.6731], ["O", 0.8251, 0.604, 0.4179], ["O", 0.1448, 0.0694, 0.301], ["O", 0.1966, 0.4331, 0.8722], ["O", 0.1088, 0.9437, 0.6153], ["O", 0.8847, 0.2397, 0.634], ["O", 0.3642, 0.7065, 0.9859], ["Nb", 0.6162, 0.1802, 0.3621], ["Nb", 0.9428, 0.732, 0.9028], ["Nb", 0.9398, 0.716, 0.4288], ["O", 0.5323, 0.8179, 0.4781], ["O", 0.1221, 0.2854, 0.091], ["O", 0.9481, 0.3649, 0.8539], ["O", 0.487, 0.2875, 0.4364], ["O", 0.6309, 0.3492, 0.2939], ["O", 0.4846, 0.9053, 0.9672], ["O", 0.4268, 0.4506, 0.9044], ["Nb", 0.8334, 0.8675, 0.1877], ["Nb", 0.6296, 0.6001, 0.7512], ["O", 0.9492, 0.4545, 0.0694], ["Nb", 0.0635, 0.42, 0.1795], ["O", 0.3631, 0.3337, 0.6667], ["Tm", 0.2857, 0.3429, 0.0117], ["O", 0.6252, 0.5956, 0.9261], ["O", 0.8794, 0.5926, 0.8651], ["O", 0.1728, 0.3778, 0.4728], ["O", 0.4862, 0.5582, 0.1442], ["O", 0.6948, 0.4009, 0.0374]]}, "structure_after_r2scan": {"lattice_angstrom": [[11.266, -0.121, 0.064], [-0.121, 11.443, 0.039], [0.064, 0.039, 11.542]], "sites_fractional": [["Tm", 0.5119, 0.9647, 0.1397], ["Nb", 0.8099, 0.8534, 0.6931], ["O", 0.7227, 0.4611, 0.7363], ["Nb", 0.2392, 0.9244, 0.3031], ["O", 0.8817, 0.8283, 0.5343], ["O", 0.7445, 0.2487, 0.8577], ["O", 0.2962, 0.1613, 0.497], ["Nb", 0.3782, 0.7949, 0.8566], ["O", 0.1061, 0.1317, 0.7759], ["O", 0.9596, 0.7973, 0.2906], ["O", 0.6101, 0.2437, 0.6405], ["O", 0.2616, 0.9219, 0.858], ["Nb", 0.7486, 0.3019, 0.7033], ["O", 0.084, 0.6558, 0.9266], ["O", 0.655, 0.9301, 0.6666], ["O", 0.97, 0.8021, 0.7529], ["O", 0.0732, 0.5347, 0.6987], ["O", 0.32, 0.5501, 0.3304], ["O", 0.2751, 0.5916, 0.5631], ["O", 0.5453, 0.0659, 0.4687], ["Nb", 0.4412, 0.2213, 0.5844], ["O", 0.6822, 0.8831, 0.1131], ["Tm", 0.3115, 0.6522, 0.1563], ["O", 0.0859, 0.6757, 0.4864], ["Nb", 0.1939, 0.2168, 0.3872], ["O", 0.2937, 0.294, 0.2888], ["Tm", 0.9172, 0.2836, 0.4497], ["O", 0.2654, 0.856, 0.4424], ["O", 0.2816, 0.6907, 0.7703], ["O", 0.3729, 0.0001, 0.2558], ["Nb", 0.1911, 0.5332, 0.435], ["Tm", 0.3198, 0.504, 0.7315], ["Tm", 0.0228, 0.1343, 0.1586], ["Nb", 0.046, 0.5025, 0.8449], ["O", 0.7578, 0.3866, 0.5113], ["O", 0.0492, 0.1567, 0.4991], ["O", 0.884, 0.0078, 0.2031], ["Nb", 0.7363, 0.4623, 0.3756], ["O", 0.2157, 0.8052, 0.2002], ["O", 0.5026, 0.5514, 0.6788], ["O", 0.8698, 0.4141, 0.3026], ["Nb", 0.1958, 0.0638, 0.8986], ["Nb", 0.5118, 0.9479, 0.5932], ["Tm", 0.6294, 0.7834, 0.9631], ["O", 0.3046, 0.1693, 0.9474], ["O", 0.3874, 0.8601, 0.6583], ["O", 0.2042, 0.493, 0.1195], ["Nb", 0.8326, 0.3314, 0.9812], ["O", 0.4507, 0.3468, 0.1065], ["O", 0.042, 0.2774, 0.2941], ["O", 0.7254, 0.7907, 0.3118], ["O", 0.5331, 0.7494, 0.804], ["O", 0.0969, 0.0326, 0.0208], ["Tm", 0.2168, 0.777, 0.6094], ["Tm", 0.4527, 0.4121, 0.2843], ["O", 0.8732, 0.2128, 0.0709], ["O", 0.4797, 0.7821, 0.2296], ["O", 0.7773, 0.8272, 0.8557], ["O", 0.7785, 0.1704, 0.3944], ["O", 0.4409, 0.0793, 0.6715], ["O", 0.5863, 0.5663, 0.3638], ["Nb", 0.5753, 0.7328, 0.3482], ["O", 0.0753, 0.5343, 0.3076], ["Nb", 0.538, 0.467, 0.0198], ["Nb", 0.0296, 0.074, 0.641], ["O", 0.7282, 0.7027, 0.6599], ["O", 0.8948, 0.7861, 0.0558], ["O", 0.5993, 0.1096, 0.2238], ["O", 0.8798, 0.0105, 0.6795], ["O", 0.8218, 0.6075, 0.4243], ["O", 0.145, 0.0692, 0.2993], ["O", 0.1946, 0.4329, 0.8686], ["O", 0.1135, 0.9462, 0.6163], ["O", 0.8877, 0.2477, 0.6368], ["O", 0.3638, 0.7024, 0.9861], ["Nb", 0.6215, 0.1804, 0.3604], ["Nb", 0.9433, 0.7334, 0.9012], ["Nb", 0.9372, 0.7219, 0.4304], ["O", 0.5332, 0.8167, 0.4752], ["O", 0.1167, 0.2881, 0.0889], ["O", 0.9426, 0.3677, 0.8554], ["O", 0.4907, 0.2857, 0.4343], ["O", 0.637, 0.3489, 0.2915], ["O", 0.4854, 0.902, 0.9692], ["O", 0.4266, 0.4504, 0.9028], ["Nb", 0.8328, 0.8624, 0.1864], ["Nb", 0.6319, 0.6009, 0.7516], ["O", 0.9452, 0.453, 0.0698], ["Nb", 0.0585, 0.4201, 0.1802], ["O", 0.3637, 0.3326, 0.6607], ["Tm", 0.2825, 0.3462, 0.0107], ["O", 0.6279, 0.5949, 0.9249], ["O", 0.8753, 0.5959, 0.8652], ["O", 0.1586, 0.3763, 0.4713], ["O", 0.4922, 0.5625, 0.1421], ["O", 0.6914, 0.3989, 0.0379]]}, "run_times": ["r²SCAN and HSE06 on the channel's crystal in our DFT code (8 atoms): 26 s on 16 vCPUs (Intel Xeon).", "melt and quench of the insulator on the channel with PET-MAD, 10 runs (213 atoms): 555 to 1,135 s each on 16 vCPUs (AMD EPYC, Intel Xeon).", "r²SCAN relaxation of the stack in our DFT code, 10 runs (213 atoms): 129 to 324 s each on 16 vCPUs (AMD EPYC, Intel Xeon).", "melt, quench and vibrations of the glass with PET-MAD, on its energy's gradient, 6 runs (96 atoms): 3,043 to 3,505 s each on 4 vCPUs (AMD EPYC).", "r²SCAN relaxation of the glass in our DFT code, 6 runs (96 atoms): 178 to 826 s each on 16 vCPUs (AMD EPYC, Intel Xeon).", "levels of the glass in our DFT code, once with HSE06 and twice with dielectric-dependent PBE0, 6 runs (96 atoms): 196 to 402 s each on 16 vCPUs (AMD EPYC)."]}